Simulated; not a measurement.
{"formula": "Mg2Zr2Zn15", "space_group": "R-3m", "property": "optical response and colour of a metal", "method": {"name": "r²SCAN", "program": "dft", "known_error": "In our tests on 21 metals, its reflectance near 633 nm missed the measured one by 4 percentage points in the median, but by 19 to 28 in copper, TiN and AuAl₂, and in an earlier test by 38 in VN."}, "notes": ["The spectrum is that of independent particles, without local fields or spin–orbit coupling. The free electrons' damping isn't calculated, but taken as 0.1 eV. The transitions between bands are smeared by 0.1 eV, and their lifetimes, which would smooth peaks and dips, are left out.", "A reflectance is a flat surface's at normal incidence, and the colour is that of its mirror reflection in daylight. They and ε are means over polarisations. The film is free-standing and has that mean ε, and the sunlight is AM1.5G. The sphere is far smaller than the wavelength, and a value for a range is a mean over photon energy. The dip is the lowest clear local minimum from 390 to 750 nm, and its place is only rough.", "The lowest plasmon is taken as the first energy at which ε₁ rises through zero with an ε₂ under 2, or under 5 if that zero is sharp. The strongest peak of energy loss can lie far higher. Over 8 eV ε₁ often grazes zero, so the plasmon can be many eV wide, and another zero could have counted. Its energy hasn't been tested against measurement."], "values": {"unscreened_plasma_energy_of_free_electrons_eV": 3.7, "least_unscreened_plasma_energy_over_polarisations_eV": 3.48, "polarisation_of_plasmon_and_onset": "along c", "lowest_plasmon_eV": 13.19, "interband_onset_eV": null, "reflectance_percent": {"450 nm": 61, "550 nm": 58, "633 nm": 57, "650 nm": 57}, "permittivity_at_633_nm": {"ε1": 5.2, "ε2": 28}, "dip_in_reflectance": {"wavelength_nm": 610, "reflectance_percent": 56}, "interband_ε2": {"0.5 eV": 57, "0.75 eV": 45, "1 eV": 35, "1.25 eV": 33, "1.5 eV": 31, "2 eV": 28, "3 eV": 26, "5 eV": 6.4}, "colour_CIELAB": {"L*": 80, "a*": 0, "b*": -3, "C*": 3}, "sunlight_absorbed_by_an_opaque_piece_percent": 40, "daylight_through_a_10_nm_film_percent": 15, "width_of_hyperbolic_range_eV": 0.0, "absorption_of_a_small_sphere_in_water_um2_per_um3": {"400 to 700 nm": 8.8, "700 to 1350 nm": 4.0}, "mean_interband_ε2_from_800_to_2500_nm": 39}, "structure": {"cell": {"a": 8.827, "c": 12.873}, "sites": [["Mg", "6c", 0, 0, 0.1061], ["Zr", "6c", 0, 0, 0.3444], ["Zn", "9d", 0.5, 0, 0.5], ["Zn", "18f", 0.3014, 0, 0], ["Zn", "18h", 0.1595, 0.8405, 0.4828]], "relaxed_in": "r²SCAN", "starting_structure": "a calculated one from the Alexandria database"}, "ground_state": {"method": "r²SCAN", "program": "dft", "energy_above_hull_meV_per_atom": 48, "magnetic_order": "none"}, "notes_on_the_results": {"notes": ["The free electrons' plasma energy is 3.70 eV (3.5 across c and 4.1 along c). The plasmon is given for light polarised along c, where the crystal conducts best. That polarisation's ε₁ first rises through zero at 1.03 eV, but with an ε₂ of 36 that is too damped to count as a plasmon. The lowest zero that is sharp, or has little loss, is the plasmon at 13.19 eV.", "For light polarised along c, the ε₂ of the transitions between bands is already over 1 at 0.3 eV, the lowest energy that is looked at, so no onset is given. A clear window, in which it stays under 1 just above the plasmon, is looked for only where the plasmon lies under 5 eV.", "The absorption of a small sphere of it in water has no strong, clear peak between 0.5 and 5 eV, but rises to 49 μm² per μm³ by 5 eV. The sphere's plasmon needs ε₁ near −3.5 and a small ε₂.", "From 2.29 eV to 2.74 eV, ε₁ is negative for one polarisation and positive for another, and that is the widest of several such stretches. But to count as hyperbolic it has to be larger in size than ε₂ in both, and no such range is 0.05 eV wide. Within that stretch it comes nearest at 2.67 eV, where ε is 2.2 + 30i across c and −2.0 + 30i along c."]}, "run_times": {"this_property": ["r²SCAN single point with independent-particle optics (19 atoms, 200 k-points, 211 bands, k·p interpolation between the k-points): 4.7 min on 4 vCPUs (Intel Xeon)."]}}